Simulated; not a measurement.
{"formula": "NiInZrTe3", "space_group": "P2_1/m", "property": "orbital make-up of the electronic states", "method": {"name": "r²SCAN+rVV10, with Löwdin's projections of the states", "program": "our DFT code", "known_error": "In our tests on 61 crystals, our DFT code and VASP agreed within 0.05 eV on a centre and 1 point on a share nine times in ten, but another choice of orbitals often changes a share by 10 to 60% of itself, and typically moves a centre by 0.1 eV, or by 0.3 for an early metal's d and 0.7 for a metal's p."}, "notes": ["Our DFT code projects the states on free atoms' orbitals, made orthogonal by Löwdin's method, and our own script averages over energy, so counts and shares are approximate.", "A shell's centre is the mean energy of the middle 80% of its filled states, over all its element's atoms, and its marks are the means around their 10% and 90% points. Its count includes its share of the bonds, so a formally empty shell has one too.", "Energies are from the Fermi level, and states are counted down to −12 eV, or −17 for In 5s, In 5p, Zr 4d, Te 5s and Te 5p. A shell may have gaps between its marks, so its centre is a mean and needn't be a level. Weight in a distant band can pull a mark far out, and the centre too.", "Densities of states are of both spins, and are converged to about 5%, except beside narrow peaks and in dips. Those at the Fermi level are averaged over about 0.1 eV, so beside a steep edge they take in its tail.", "The rest of the states lies in shells that aren't named, such as most elements' outer s, or in no orbital, as between the atoms. Most metals' empty p shells aren't projected on, so their neighbours' counts and shares take in part of that weight.", "These states are calculated without spin–orbit coupling, which would split In 5p and Te 5p."], "values": {"filled_shells": {"Ni 3d": {"electrons_per_atom": 8.9, "centre_eV": -1.6, "lower_mark_eV": -3.3, "upper_mark_eV": -0.5}, "In 5s": {"electrons_per_atom": 1.8, "centre_eV": -3.94, "lower_mark_eV": -6.7, "upper_mark_eV": -1.0}, "In 5p": {"electrons_per_atom": 1.2, "centre_eV": null, "lower_mark_eV": null, "upper_mark_eV": -1.3}, "Zr 4d": {"electrons_per_atom": 3.0, "centre_eV": -2.6, "lower_mark_eV": null, "upper_mark_eV": -0.6}, "Te 5s": {"electrons_per_atom": 1.7, "centre_eV": -11.56, "lower_mark_eV": -12.3, "upper_mark_eV": -8.6}, "Te 5p": {"electrons_per_atom": 4.4, "centre_eV": -3.2, "lower_mark_eV": -5.3, "upper_mark_eV": -1.0}}, "states_at_the_fermi_level_per_eV_per_atom": 0.43, "mean_states_per_eV_per_atom_in_ranges_from_the_fermi_level": {"−1.5 to 0 eV": 0.89, "−0.3 to 0 eV": 0.53, "0 to 0.3 eV": 0.35, "0 to 1.5 eV": 0.4}, "shares_at_the_fermi_level_percent": {"Ni 3d": 35, "Te 5p": 34, "Zr 4d": 19, "In 5s": 5, "In 5p": 2, "Te 5s": 1, "the rest": 4}, "states_at_the_fermi_level_per_eV_per_atom_of_its_element": {"Ni 3d": 0.89, "In 5s": 0.13, "In 5p": 0.051, "Zr 4d": 0.5, "Te 5s": 0.008, "Te 5p": 0.3}}, "structure": {"cell": {"a": 9.091, "b": 3.933, "c": 9.763, "beta": 111}, "sites": [["Ni", "2e", 0.0897, 0.25, 0.1037], ["In", "2e", 0.2254, 0.25, 0.7442], ["Zr", "2e", 0.7011, 0.25, 0.6753], ["Te", "2e", 0.0877, 0.25, 0.364], ["Te", "2e", 0.5476, 0.25, 0.3468], ["Te", "2e", 0.7908, 0.25, 0.9838]], "relaxed_in": "r²SCAN+rVV10", "starting_structure": "a calculated one from the Alexandria database"}, "ground_state": {"method": "r²SCAN+rVV10", "program": "our DFT code", "energy_above_hull_meV_per_atom": 89, "magnetic_order": "none"}, "notes_on_the_results": {"notes": ["Part of In 5p lies far down, among the s bands, which pull its lower mark down to −11.9 eV, and can pull its centre too, which comes out at −5.25 eV, so neither is given as a value.", "Part of Zr 4d lies far down, among the s bands, which pull its lower mark down to −7.4 eV, so that isn't given as a value.", "Within 1.5 eV of the Fermi level the density of states, per eV and atom and averaged over about 0.1 eV, is highest (1.38) at −1.25 eV. Within 1.5 eV of the Fermi level it is lowest (0.16) at +0.45 eV."]}, "run_times": {"this_property": ["Our DFT code, r²SCAN+rVV10 single point with density of states (12 atoms, 180 k-points, 1,088-point k-mesh for the density of states): 61 s on 16 vCPUs (AMD EPYC)."]}}